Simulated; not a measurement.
{"material": "amorphous SiO₂/largely crystalline HfO₂ with an oxide layer of 75% Dy and 25% Ba", "family": "dipole layers between amorphous silica and largely crystalline hafnia", "design": {"dopant": "Dy", "codopant": "Ba", "share": 25}, "added_cations_1e14_per_cm2": {"Ba": 1.81, "Dy": 5.44}, "method": "Learned potentials made this structure. NEP89 quenched the two films, and PET-MAD relaxed them, and then, with every mass set to 25 u, melted the middle of the stack at 5000 K, held it at 3200 K for 4.5 ps, cooled it to 1400 K in 9 ps and then to 100 K, and relaxed it. r²SCAN in our DFT code at 500 eV (PAW, Γ point, dipole correction) then relaxed it for up to 12 steps, towards 0.12 eV/Å. Atoms tagged 0 stayed where the potentials put them, and those tagged 2 moved as one body. The undoped stacks' and crystalline oxides' values were calculated beforehand in our DFT code, with the same PAW files. A threshold shift is the vacuum step of a blank, which is the same stack with a layer of HfO₂, less this stack's. The learned potential is poor for open 4f shells, so it melted Y in place of Dy, and only the DFT relaxation tells the two apart. There Dy is trivalent, with its 4f electrons held in the core, so their levels are left out of the gap.", "check_against_measurements": "This method missed its check: for six elements, differences between mean shifts were 0.32 V off, where 0.25 was allowed and predicting no change gives 0.44. That supports a large change's direction, and not its size. The other quantities are unchecked. No measured shift was compared for Ba. Measured with Dy alone, in other stacks: about −0.25 V from a 1 nm cap, of which an unknown share reached the interface (Van Elshocht et al., Journal of Vacuum Science and Technology B 27, 209, 2009).", "limits": "There is no silicon channel, gate metal or fixed charge, and the layer was put at the interface by hand. The potentials have no explicit long-range electrostatics. PET-MAD's energies favour large dipoles more than r²SCAN's do, so it probably exaggerates differences between layers. The slab's free faces can set its gap. The melt's height is fixed by an assumed volume for each oxide, which the added thickness mostly repeats.", "note": "This is one small glass. Its step scatters from glass to glass by 0.6 to 1.2 V, depending on the layer, so only the mean of many is a prediction. A state's shares are as our DFT code divides it among the atoms, and another division would give other shares.", "caution": "Some of these results are doubtful; see the notes after them.", "zero_of_the_shifts": "The blank only adds HfO₂ to HfO₂, which should shift nothing, yet its vacuum step lies 0.26 ± 0.05 V from that of the stack with no layer, for an unknown cause. So the zero of these shifts is unsure by about that much, and those from the blank were mostly more negative than the measured ones.", "threshold_shift_of_all_cells_V": {"mean": -0.667, "standard_error": 0.075, "cells": 128, "mean_from_the_stack_with_no_layer": -0.402}, "r2SCAN": {"vacuum_step_hafnia_less_silica_eV": -0.928, "slab_gap_eV": 4.203, "highest_filled_state_shares": {"O": 0.94, "Si": 0.01, "Hf": 0.01, "Ba": 0.0, "Dy": 0.03}, "lowest_empty_state_shares": {"O": 0.39, "Si": 0.0, "Hf": 0.61, "Ba": 0.0, "Dy": 0.0}, "threshold_shift_V": -1.075, "largest_force_left_eV_per_angstrom": 0.079, "dopants": {"Ba": {"effective_coordination_number": 6.31, "oxygen_bond_angstrom": 2.823, "share_of_its_oxygens_on_Si": 0.77, "share_of_its_oxygens_on_Hf": 0.23}, "Dy": {"effective_coordination_number": 5.7, "oxygen_bond_angstrom": 2.292, "share_of_its_oxygens_on_Si": 0.58, "share_of_its_oxygens_on_Hf": 0.46}}, "Si_O_Si_bridges": 41, "oxygens_on_one_Si": 14, "O_O_bonds": 0}, "structure_from_the_learned_potentials": {"cell_angstrom": [10.5, 10.5, 30.0], "elements": "O O Si O Si Si Si O O O O Si O O O O O O O Si O Si O Si O Si Si O O Si O Si O O O O O Si O O Si O Si Si O O Si O O O O Si Si O O O Si O Si O O O O O O O O Si O Si Si O Hf O O Hf O Hf O O Hf O Hf O O O O O Hf Hf O O Hf O O O O Hf O O Hf O O O O O O O Hf Hf O O O O Hf O Hf O Hf Hf O O Hf Hf Hf O O Hf O O Hf O Hf O O O O Hf O Hf O O O O Ba Dy O O Dy Dy O O Dy O O Ba O Dy O O O Dy O", "tags": "0111000110110110100101010110110110111100010001011111101100011000100111012211111112222121122112112121121111221221212222211222112122222111221121211111111111111111111", "positions_angstrom": [[1.367, 3.552, 9.213], [1.127, 5.141, 11.467], [6.925, 4.805, 9.782], [4.528, 4.21, 12.733], [2.68, 0.043, 7.418], [1.785, 3.06, 7.717], [7.221, 2.867, 6.102], [3.404, 0.306, 15.384], [8.849, 9.423, 11.203], [1.906, 1.447, 7.65], [6.669, 0.436, 11.378], [4.164, 8.384, 12.468], [5.672, 4.278, 8.805], [0.614, 9.341, 14.675], [4.731, 6.903, 12.7], [3.459, 10.0, 8.764], [2.721, 2.554, 14.017], [0.466, 3.497, 6.792], [2.461, 7.602, 8.743], [1.427, 4.452, 16.137], [6.526, 1.433, 5.7], [3.837, 9.5, 16.222], [8.234, 2.994, 7.454], [7.893, 0.014, 10.443], [9.153, 5.465, 6.724], [5.536, 5.467, 12.566], [8.178, 1.843, 14.234], [6.089, 9.77, 6.934], [8.786, 1.307, 10.187], [5.851, 0.516, 12.765], [8.081, 5.749, 9.042], [10.366, 8.852, 10.935], [10.412, 2.937, 11.26], [5.876, 3.805, 6.315], [10.488, 4.415, 15.388], [10.185, 7.26, 11.105], [6.185, 5.562, 11.036], [1.291, 3.651, 10.832], [10.291, 7.312, 8.037], [7.688, 7.738, 7.512], [4.943, 3.433, 7.625], [9.556, 1.316, 14.935], [8.811, 6.591, 7.845], [9.366, 3.856, 6.572], [3.839, 0.305, 6.27], [3.772, 8.508, 10.902], [5.399, 0.698, 6.667], [2.63, 2.942, 11.413], [9.321, 5.712, 13.03], [6.644, 5.564, 13.712], [5.327, 9.462, 12.887], [0.134, 6.161, 12.265], [8.844, 2.615, 11.164], [5.242, 8.067, 8.724], [7.823, 3.653, 10.481], [2.887, 4.882, 15.58], [3.756, 8.474, 9.296], [8.5, 3.417, 5.182], [6.584, 8.789, 8.102], [4.703, 1.615, 12.613], [1.297, 5.553, 17.388], [1.533, 9.385, 7.121], [3.312, 3.668, 7.415], [7.314, 9.8, 9.151], [6.922, 0.719, 14.001], [0.505, 9.265, 9.514], [5.182, 1.82, 7.857], [1.325, 8.615, 13.44], [8.391, 2.333, 12.688], [3.603, 2.855, 12.731], [1.046, 8.33, 8.3], [0.802, 9.42, 12.111], [8.389, 9.603, 23.284], [4.891, 0.538, 24.811], [10.469, 9.166, 18.995], [1.443, 0.227, 19.019], [7.138, 6.506, 19.7], [4.968, 5.404, 19.458], [8.334, 1.463, 20.954], [4.861, 9.369, 21.14], [10.067, 2.581, 20.664], [10.136, 5.471, 23.002], [1.384, 4.352, 23.288], [3.139, 0.215, 22.999], [3.137, 5.462, 22.993], [3.051, 9.437, 19.267], [10.139, 0.22, 22.991], [3.265, 4.16, 19.135], [1.372, 5.364, 19.461], [6.638, 6.938, 24.384], [1.386, 0.537, 24.812], [3.067, 6.645, 19.073], [4.804, 0.099, 19.364], [1.384, 2.979, 24.762], [1.432, 6.808, 20.953], [1.359, 1.568, 20.586], [4.883, 2.98, 24.766], [8.429, 5.043, 19.178], [3.136, 2.936, 22.806], [6.466, 9.155, 19.16], [6.598, 2.635, 20.677], [8.385, 5.791, 24.818], [6.504, 3.986, 19.165], [4.832, 6.837, 20.89], [1.422, 4.072, 21.115], [1.369, 9.358, 21.167], [10.137, 8.194, 22.805], [6.637, 8.192, 22.801], [6.497, 8.015, 20.772], [10.138, 6.941, 24.39], [4.888, 5.789, 24.807], [9.935, 6.438, 19.5], [10.139, 2.944, 22.804], [8.419, 4.051, 21.057], [3.138, 6.936, 24.38], [3.138, 8.188, 22.797], [10.139, 1.687, 24.386], [6.639, 0.219, 22.994], [6.638, 1.685, 24.389], [3.146, 2.743, 20.589], [9.802, 1.334, 18.919], [8.389, 0.537, 24.812], [1.388, 9.602, 23.283], [3.138, 1.685, 24.39], [10.325, 8.066, 20.681], [4.891, 4.08, 21.18], [8.387, 8.232, 24.757], [3.086, 8.004, 20.671], [4.887, 8.23, 24.755], [8.39, 2.979, 24.759], [4.887, 4.348, 23.287], [6.638, 5.467, 22.996], [8.388, 4.354, 23.289], [4.893, 10.124, 17.345], [4.835, 1.566, 20.854], [8.423, 9.077, 20.969], [1.39, 8.231, 24.756], [4.889, 9.602, 23.283], [3.244, 1.43, 18.852], [8.249, 0.021, 19.29], [1.39, 5.79, 24.813], [10.261, 3.864, 19.091], [6.633, 2.94, 22.808], [8.283, 7.439, 15.779], [4.315, 2.567, 16.393], [9.666, 2.706, 16.968], [5.362, 6.313, 17.669], [6.626, 1.22, 19.062], [8.428, 5.187, 15.082], [1.377, 1.079, 15.04], [8.476, 4.593, 17.281], [2.932, 8.759, 13.422], [6.587, 8.216, 17.068], [1.031, 7.033, 13.327], [1.457, 2.862, 16.612], [7.661, 7.965, 13.313], [7.712, 3.005, 15.247], [10.222, 8.937, 16.722], [8.335, 9.779, 17.405], [4.832, 8.28, 15.678], [0.846, 0.323, 17.083], [3.381, 6.659, 16.783], [2.517, 8.64, 16.686]]}, "structure_after_r2SCAN": {"cell_angstrom": [10.5, 10.5, 30.0], "elements": "O O Si O Si Si Si O O O O Si O O O O O O O Si O Si O Si O Si Si O O Si O Si O O O O O Si O O Si O Si Si O O Si O O O O Si Si O O O Si O Si O O O O O O O O Si O Si Si O Hf O O Hf O Hf O O Hf O Hf O O O O O Hf Hf O O Hf O O O O Hf O O Hf O O O O O O O Hf Hf O O O O Hf O Hf O Hf Hf O O Hf Hf Hf O O Hf O O Hf O Hf O O O O Hf O Hf O O O O Ba Dy O O Dy Dy O O Dy O O Ba O Dy O O O Dy O", "tags": "0111000110110110100101010110110110111100010001011111101100011000100111012211111112222121122112112121121111221221212222211222112122222111221121211111111111111111111", "positions_angstrom": [[1.367, 3.552, 9.213], [1.169, 5.068, 11.455], [6.955, 4.764, 9.767], [4.497, 4.131, 12.658], [2.68, 0.043, 7.418], [1.785, 3.06, 7.717], [7.221, 2.867, 6.102], [3.446, 0.146, 15.24], [8.864, 9.347, 11.192], [1.906, 1.447, 7.65], [6.684, 0.367, 11.362], [4.183, 8.292, 12.45], [5.672, 4.278, 8.805], [0.602, 9.225, 14.608], [4.788, 6.826, 12.641], [3.459, 10.0, 8.764], [2.707, 2.416, 13.936], [0.466, 3.497, 6.792], [2.461, 7.602, 8.743], [1.428, 4.279, 15.97], [6.526, 1.433, 5.7], [3.875, 9.323, 16.055], [8.234, 2.994, 7.454], [7.922, -0.035, 10.449], [9.153, 5.465, 6.724], [5.538, 5.359, 12.539], [8.198, 1.722, 14.169], [6.089, 9.77, 6.934], [8.829, 1.242, 10.186], [5.857, 0.431, 12.738], [8.081, 5.749, 9.042], [10.384, 8.787, 10.919], [10.435, 2.87, 11.263], [5.876, 3.805, 6.315], [10.512, 4.259, 15.19], [10.227, 7.188, 11.032], [6.235, 5.486, 11.039], [1.312, 3.58, 10.827], [10.291, 7.312, 8.037], [7.688, 7.738, 7.512], [4.943, 3.433, 7.625], [9.576, 1.156, 14.809], [8.811, 6.591, 7.845], [9.366, 3.856, 6.572], [3.839, 0.305, 6.27], [3.774, 8.471, 10.896], [5.399, 0.698, 6.667], [2.648, 2.834, 11.347], [9.277, 5.602, 12.887], [6.622, 5.406, 13.704], [5.324, 9.386, 12.861], [0.123, 6.069, 12.197], [8.866, 2.568, 11.139], [5.242, 8.067, 8.724], [7.87, 3.593, 10.401], [2.898, 4.701, 15.443], [3.756, 8.474, 9.296], [8.5, 3.417, 5.182], [6.584, 8.789, 8.102], [4.732, 1.546, 12.568], [1.286, 5.366, 17.23], [1.533, 9.385, 7.121], [3.312, 3.668, 7.415], [7.314, 9.8, 9.151], [6.942, 0.614, 13.957], [0.505, 9.265, 9.514], [5.182, 1.82, 7.857], [1.331, 8.488, 13.405], [8.359, 2.304, 12.648], [3.605, 2.756, 12.677], [1.046, 8.33, 8.3], [0.847, 9.322, 12.08], [8.387, 9.363, 23.114], [4.889, 0.298, 24.641], [10.454, 8.952, 18.831], [1.446, 0.005, 18.878], [7.151, 6.33, 19.502], [4.955, 5.192, 19.289], [8.32, 1.248, 20.802], [4.86, 9.144, 20.975], [10.058, 2.365, 20.499], [10.134, 5.23, 22.832], [1.383, 4.111, 23.118], [3.137, -0.025, 22.829], [3.135, 5.222, 22.823], [3.056, 9.216, 19.104], [10.137, -0.02, 22.821], [3.281, 3.93, 18.94], [1.353, 5.156, 19.294], [6.637, 6.698, 24.214], [1.385, 0.297, 24.642], [3.074, 6.421, 18.907], [4.8, -0.114, 19.218], [1.382, 2.739, 24.592], [1.432, 6.598, 20.774], [1.348, 1.355, 20.428], [4.882, 2.74, 24.596], [8.419, 4.85, 19.032], [3.135, 2.696, 22.636], [6.463, 8.963, 19.005], [6.584, 2.427, 20.511], [8.384, 5.55, 24.648], [6.507, 3.785, 18.997], [4.841, 6.622, 20.71], [1.43, 3.857, 20.937], [1.367, 9.137, 20.994], [10.136, 7.953, 22.635], [6.636, 7.952, 22.631], [6.498, 7.806, 20.604], [10.137, 6.7, 24.22], [4.886, 5.549, 24.637], [9.927, 6.224, 19.364], [10.137, 2.704, 22.634], [8.412, 3.837, 20.896], [3.137, 6.695, 24.21], [3.136, 7.948, 22.627], [10.138, 1.447, 24.216], [6.638, -0.021, 22.824], [6.637, 1.445, 24.219], [3.138, 2.528, 20.419], [9.784, 1.135, 18.765], [8.387, 0.297, 24.642], [1.386, 9.362, 23.113], [3.136, 1.445, 24.22], [10.322, 7.856, 20.517], [4.886, 3.863, 21.003], [8.386, 7.992, 24.587], [3.089, 7.779, 20.502], [4.885, 7.99, 24.585], [8.388, 2.739, 24.589], [4.886, 4.107, 23.117], [6.637, 5.226, 22.826], [8.386, 4.114, 23.119], [4.906, 9.932, 17.202], [4.824, 1.349, 20.705], [8.42, 8.867, 20.811], [1.388, 7.99, 24.586], [4.888, 9.361, 23.113], [3.236, 1.22, 18.701], [8.232, -0.172, 19.144], [1.388, 5.549, 24.643], [10.255, 3.655, 18.933], [6.631, 2.7, 22.638], [8.323, 7.288, 15.657], [4.304, 2.419, 16.371], [9.675, 2.533, 16.844], [5.36, 6.104, 17.5], [6.608, 1.027, 18.912], [8.454, 5.041, 14.984], [1.399, 0.912, 14.957], [8.525, 4.444, 17.14], [2.936, 8.588, 13.403], [6.59, 8.016, 16.937], [0.974, 6.925, 13.303], [1.435, 2.699, 16.48], [7.632, 7.815, 13.224], [7.759, 2.854, 15.22], [10.162, 8.761, 16.588], [8.304, 9.629, 17.247], [4.888, 8.112, 15.515], [0.86, 0.139, 16.963], [3.382, 6.476, 16.634], [2.556, 8.459, 16.499]]}, "notes_on_the_results": {"known_limit": "Where our DFT code holds a lanthanide's 4f shell in the core, it uses pslibrary's PAW files with an added f projector. That projector was set by agreement with VASP, so a repeat in VASP isn't wholly independent. "}, "run_times": ["melt and quench of 2 cells with the learned potential PET-MAD, 64 runs (163 atoms): 2,041 to 4,757 s each on 4 vCPUs (AMD EPYC, Intel Xeon).", "r²SCAN relaxation in our DFT code, 128 runs (163 atoms): 119 to 1,450 s each on 16 vCPUs (AMD EPYC, Intel Xeon).", "HSE06 single point in our DFT code, 4 runs (163 atoms): 458 to 1,595 s each on 16 vCPUs (AMD EPYC, Intel Xeon)."]}